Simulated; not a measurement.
{"formula": "UAs", "space_group": "R-3m", "property": "plasma frequency and Fermi velocity", "method": {"name": "r²SCAN", "program": "The DFT code and BoltzTraP2 26.3.1", "known_error": "In our tests on 28 metals, its plasma frequencies missed the measured ones by 13% in the median and were mostly too high, most of all in the magnets Fe and FeSn, at 1.7 and 2.6 times the measured."}, "notes": ["BoltzTraP2 interpolated the bands from 417 irreducible k-points. The sums over the Fermi surface are at 300 K, without spin–orbit coupling. The plasma frequency is Drude's, unscreened. All electrons are taken to have one mean free path λ, which isn't calculated. Correlations that make electrons heavier are left out.", "In reality an actinide's 5f bands are much changed by spin–orbit coupling and by correlation, which are left out, so these figures are only a rough guide wherever those bands reach the Fermi level.", "These are the figures of the magnetic order that is given, and can change much with that order.", "The remaining notes are on the crystal's structure and ground state.", "A partly filled 5f shell has several states in r²SCAN, and a calculation can end in one that is up to 0.1 eV per atom above the lowest, with another gap and another ranking of the magnetic orders. In our tests, r²SCAN's volumes for metals with moments on uranium ran from 4% too small to 7% too large. An order of the 5f electrons can distort a crystal far more here than it really does: in our tests it strained a cubic one by 3.5%.", "DFT can miss strong correlation in the 5f bands of uranium, so the real states at the Fermi level may be quite different.", "r²SCAN can give a metal moments that are too large, or that the real one lacks, and can choose the wrong order."], "caution": "The crystal's structure or ground state is in some doubt; see the notes after the results.", "structure": {"cell": {"a": 4.079, "c": 10.694}, "sites": [["U", "3a", 0, 0, 0], ["As", "3b", 0, 0, 0.5]], "relaxed_in": "r²SCAN", "starting_structure": "a measured one from the Crystallography Open Database"}, "values": {"plasma_frequency_eV": 2.7, "rms_fermi_velocity_1e5_m_per_s": 3.39, "resistivity_times_mean_free_path_1e-16_ohm_m2": 29.1, "lowest_plasma_frequency_eV": 2.51, "highest_plasma_frequency_eV": 2.79, "resistivity_times_mean_free_path_along_best_axis_1e-16_ohm_m2": 27.5, "resistivity_times_mean_free_path_along_worst_axis_1e-16_ohm_m2": 32.9, "spin_polarisation_of_current_percent": -27}, "ground_state": {"method": "r²SCAN", "program": "dft", "energy_above_hull_meV_per_atom": 0, "magnetic_order": "ferromagnetic", "kind_of_order_is_decided_in_this_method": false}, "notes_on_the_results": {"notes": ["The plasma frequency is 2.79 eV in the ab plane and 2.51 along c, with a root mean square of 2.70.", "The resistivity times λ is 27.5 × 10⁻¹⁶ Ω m² in the ab plane and 32.9 along c, with a harmonic mean of 29.1.", "The mean plasma frequency is 1.63 eV for the majority spin and 2.15 eV for the minority spin, which add in squares. In these sums the two spins have 0.51 and 0.11 states per eV and atom, with root-mean-square velocities of 2.27 and 6.34 × 10⁵ m/s. With one relaxation time, the current's spin polarisation is 27%, in favour of the minority spin.", "The remaining notes are on the crystal's structure and ground state.", "Its volume ends 7% larger than in the measured structure from which it began, which is beyond the usual error.", "The crystal's relaxation began in space group Fm-3m with 2 atoms in the primitive cell, and didn't keep that symmetry.", "Learned potentials relaxed some other structures of this formula and put them higher, and DFT didn't calculate them, so one may still be lower.", "The ground state's moments on uranium are the spins alone, without the orbital moments that spin–orbit coupling brings. The real moments on uranium, and their order, may be quite different, and in many such metals they vanish.", "The magnetic order is undecided, since the lowest states are too close to rank with confidence.", "Spin–orbit coupling takes the ground state's density of states at the Fermi level from 0.57 to 0.77 per eV per atom. So large a change may come from a sharp peak, and is then unreliable."]}, "run_times": {"this_property": ["r²SCAN single point with band energies, 3 runs (2 atoms, 16×16×16 k-mesh, spin-polarised): from 57 s (bands at 189 k-points) to 57 s (bands at 320 k-points) on 4 vCPUs (AMD EPYC), summing to 2.9 min.", "BoltzTraP2, band interpolation and Boltzmann transport, 2 runs (2 atoms, 5 bands): 9 s (189 irreducible k-points) and 9 s (417 irreducible k-points) on 4 vCPUs (AMD EPYC).", "Together these used 13 vCPU-minutes."]}}